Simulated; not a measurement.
{"guest": "B", "face": "Ru(10-15)", "about": "B in place of Ru, from the face inwards. That bears on whether it gathers at the face of a growing film of Ru, or is buried in it. The face was cut from the crystal with a = 2.71, c = 4.28 Å. It has narrow (0001) terraces, between steps of both close-packed sorts.", "method": "Plane-wave PAW DFT in VASP 6.6.1, with its usual datasets at 450 eV. rev-vdW-DF2 made the structures, from the proposals of the learned potential PET-MAD. RPBE, BEEF-vdW and r²SCAN+rVV10 are single points on those, with all lengths scaled to each one's own lattice. The face is an ideal one, in a small cell with no other defect, and energies are electronic unless they say otherwise. The slab is Ru78, 9.6 Å thick with its lowest 21 atoms held, in a cell of 1.01 nm² by 23.3 Å. Its k-mesh is 2×3 shifted for structures and 3×4 shifted for energies, which are extrapolated from a Gaussian smearing of 0.2 eV, and have a dipole correction. The slab's runs have no spin, and each state was tested for a magnet from one start in rev-vdW-DF2. Against rev-vdW-DF2's, lengths are +0.9% in RPBE, +0.8% in BEEF-vdW, -0.3% in r²SCAN+rVV10. The guest is counted from BH3 less 3/2 H2, in the gas, and the atom that it replaces from solid Ru.", "search": "One Ru atom was replaced in each of 4 of its planes. At each site, PET-MAD relaxed 32 starts up to 1.5 Å off the site, and DFT the lowest one or two that stayed within 2.4 Å of it and left the other atoms on theirs. Any structure in which whole planes of the film had slid was set aside, even if lower, since these values are for the unfaulted film. The guest may be lower between the atoms, on top of the face, or where a neighbour has filled the site, none of which is sought here, and nor is any barrier.", "known_errors": ["Our check against measurements, mostly quoted ones, had only lone atoms in pure metals, with no halogen and only two on a lattice site. It added the interstitials' zero-point energies. For the deepest H's energy against the enthalpy of solution in the bulk, in 14 cases (H), rev-vdW-DF2 was off by a mean 0.11 eV (24% of their mean size), and by 21% in the changes between them, which met our mark. The first figure is 42% in RPBE, 52% in BEEF-vdW and 23% in r²SCAN+rVV10. For the face's state against the deepest, beside the enthalpy of segregation, in 15 cases (C, S, Si and H), rev-vdW-DF2 was off by a mean 0.29 eV (23% of their mean size), and by 56% in the changes between them, which missed our mark. The first figure is 25% in RPBE, 25% in BEEF-vdW and 30% in r²SCAN+rVV10. Those on a lattice site were off by 0.70 eV (50%) and 0.75 eV (79%), against measurements that we had marked beforehand as weak.", "In random samples, the differences between a case's states and tops moved by a mean 0.01 eV (1% of their mean size) and at most 0.10 eV, in 174 cases, with two more k-points each way in rev-vdW-DF2. Lone atoms' formation energies then moved by a mean 0.01 eV (1% of their mean size) and at most 0.14 eV, in 171 cases. The Bader charges' grid wasn't tested.", "Our DFT code, a second code with its own datasets, differed on the energies between states and tops by a mean 0.02 eV (1% of their mean size) and at most 0.14 eV, in 122 cases, and in r²SCAN+rVV10 by a mean 0.02 eV (1% of their mean size) and at most 0.15 eV, in 122 cases. It didn't repeat the formation energies.", "On lattice sites, a larger slab moved those differences in rev-vdW-DF2 by a mean 0.11 eV (13% of their mean size) and at most 0.53 eV, in 18 cases, and the formation energies by a mean 0.09 eV (5% of their mean size) and at most 0.59 eV, in 20 cases.", "Between the atoms, a larger slab moved those differences in rev-vdW-DF2 by a mean 0.08 eV (4% of their mean size) and at most 0.37 eV, in 9 cases, and the formation energies by a mean 0.05 eV (4% of their mean size) and at most 0.20 eV, in 9 cases.", "With three times the starts, on the same potential, 1 of 119 states and 1 of 15 tops were new or over 0.05 eV lower."], "sites": [{"site_under_the_outermost_atoms_Å": 0.0, "the_guest_lies": "in the site", "formation_energy_eV": {"rev-vdW-DF2": -1.31, "RPBE": -0.99, "BEEF-vdW": -1.04, "r²SCAN+rVV10": -1.33, "range": "0.34 eV, 29% of their mean size", "signs": "agree"}, "energy_over_that_at_3.9_Å_eV": {"rev-vdW-DF2": -2.2, "RPBE": -2.05, "BEEF-vdW": -2.09, "r²SCAN+rVV10": -2.34, "range": "0.29 eV, 13% of their mean size", "signs": "agree"}, "in_rev-vdW-DF2": {"move_off_the_site_Å": 0.54, "height_over_the_clean_face's_outermost_atoms_Å": -0.54, "nearest_neighbours_Å": {"Ru": [2.08, 2.25, 2.29, 2.45, 2.5]}, "bader_charge_e": -0.17, "largest_move_of_a_film_atom_Å": 0.08, "it_and_its_neighbours_Å": "B 0.00 0.00 -0.54; Ru 0.68 0.03 -2.50; Ru -1.68 1.12 -1.55; Ru -1.38 -1.53 -1.55; Ru 1.92 1.51 -0.76; Ru 2.21 -1.15 -0.76"}}, {"site_under_the_outermost_atoms_Å": 0.8, "the_guest_lies": "in the site", "formation_energy_eV": {"rev-vdW-DF2": -0.45, "RPBE": -0.21, "BEEF-vdW": -0.27, "r²SCAN+rVV10": -0.4, "range": "0.24 eV, 72% of their mean size", "signs": "agree"}, "energy_over_that_at_3.9_Å_eV": {"rev-vdW-DF2": -1.33, "RPBE": -1.27, "BEEF-vdW": -1.32, "r²SCAN+rVV10": -1.41, "range": "0.14 eV, 11% of their mean size", "signs": "agree"}, "in_rev-vdW-DF2": {"move_off_the_site_Å": 0.48, "height_over_the_clean_face's_outermost_atoms_Å": -1.08, "nearest_neighbours_Å": {"Ru": [2.24, 2.24, 2.29, 2.29, 2.35]}, "bader_charge_e": -0.1, "largest_move_of_a_film_atom_Å": 0.19, "it_and_its_neighbours_Å": "B 0.00 0.00 -1.08; Ru -0.93 -1.48 -2.48; Ru -1.22 1.25 -2.48; Ru -1.71 1.11 -0.05; Ru -1.44 -1.45 -0.05; Ru 1.09 0.12 -3.16"}}, {"site_under_the_outermost_atoms_Å": 2.3, "the_guest_lies": "in the site", "formation_energy_eV": {"rev-vdW-DF2": 0.1, "RPBE": 0.28, "BEEF-vdW": 0.29, "r²SCAN+rVV10": 0.14, "range": "0.19 eV, 94% of their mean size", "signs": "agree"}, "energy_over_that_at_3.9_Å_eV": {"rev-vdW-DF2": -0.79, "RPBE": -0.78, "BEEF-vdW": -0.76, "r²SCAN+rVV10": -0.87, "range": "0.11 eV, 14% of their mean size", "signs": "agree"}, "in_rev-vdW-DF2": {"move_off_the_site_Å": 0.7, "height_over_the_clean_face's_outermost_atoms_Å": -2.11, "nearest_neighbours_Å": {"Ru": [2.22, 2.22, 2.24, 2.24, 2.39, 2.39]}, "bader_charge_e": 0.01, "largest_move_of_a_film_atom_Å": 0.27, "it_and_its_neighbours_Å": "B 0.00 0.00 -2.11; Ru -1.45 -1.54 -1.43; Ru -1.75 1.19 -1.43; Ru 0.83 -1.16 -0.39; Ru 0.56 1.32 -0.39; Ru -0.61 -1.39 -3.96; Ru -0.90 1.22 -3.96"}}, {"site_under_the_outermost_atoms_Å": 3.9, "the_guest_lies": "in the site", "formation_energy_eV": {"rev-vdW-DF2": 0.89, "RPBE": 1.06, "BEEF-vdW": 1.05, "r²SCAN+rVV10": 1.0, "range": "0.17 eV, 17% of their mean size", "signs": "agree"}, "in_rev-vdW-DF2": {"move_off_the_site_Å": 0.64, "height_over_the_clean_face's_outermost_atoms_Å": -4.04, "nearest_neighbours_Å": {"Ru": [2.21, 2.23, 2.38, 2.38, 2.5, 2.56]}, "bader_charge_e": -0.08, "largest_move_of_a_film_atom_Å": 0.21, "it_and_its_neighbours_Å": "B 0.00 0.00 -4.04; Ru 1.87 0.99 -4.70; Ru -0.46 2.18 -3.92; Ru -1.72 0.56 -5.59; Ru -0.31 0.66 -1.77; Ru 0.54 -0.52 -6.42; Ru 1.98 -0.40 -2.46"}}], "run_times": ["rev-vdW-DF2 single points on a crystal at several volumes in VASP (2 atoms): 370 s on 16 vCPUs (AMD EPYC).", "RPBE single points on a crystal at several volumes in VASP (2 atoms): 45 s on 16 vCPUs (AMD EPYC).", "BEEF-vdW single points on a crystal at several volumes in VASP (2 atoms): 384 s on 16 vCPUs (AMD EPYC).", "r²SCAN+rVV10 single points on a crystal at several volumes in VASP (2 atoms): 132 s on 16 vCPUs (AMD EPYC).", "a search with the learned potential PET-MAD, 5 runs (78 atoms): 61 to 107 s each on 16 vCPUs (AMD EPYC, Intel Xeon).", "rev-vdW-DF2 relaxation of a slab in VASP, with the learned potential PET-MAD choosing the steps, 9 runs (78 atoms): 1,678 to 5,509 s each on 16 vCPUs (AMD EPYC, Intel Xeon).", "rev-vdW-DF2 single point on a slab in VASP, with Bader's charges by critic2, 6 runs (78 atoms): 1,188 to 2,039 s each on 16 vCPUs (AMD EPYC, Intel Xeon).", "RPBE, BEEF-vdW and r²SCAN+rVV10 single points on a slab in VASP, 5 runs (78 atoms): 4,614 to 9,181 s each on 16 vCPUs (AMD EPYC, Intel Xeon).", "rev-vdW-DF2 test for spin in VASP, 5 runs (78 atoms): 2,232 to 3,765 s each on 16 vCPUs (AMD EPYC).", "rev-vdW-DF2 relaxation of a molecule, and its single points in four functionals, in VASP, 2 runs (2 to 4 atoms): 132 to 462 s each on 16 vCPUs (AMD EPYC)."]}